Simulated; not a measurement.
{"formula": "Ba2LuAuO6", "space_group": "Fm-3m", "property": "electric field gradients and quadrupole couplings", "method": {"name": "r²SCAN", "program": "dft", "known_error": "In our tests on 74 crystals, 83 quadrupole couplings of various elements lay typically 10% from the measured ones, and within 25% four times in five, though small ones can be far off."}, "notes": ["The gradients are for atoms at rest. Vzz is the tensor's principal value of largest size. A coupling is the size of eQVzz/h, for the isotope's tabulated quadrupole moment Q (Stone, IAEA, INDC(NDS)-0833, 2021).", "Spin–orbit coupling is left out, which can move the gradients at and beside Lu and Au. In our tests it moved some heavy elements' by next to nothing, and Bi's in Bi₂Se₃ by over half.", "The remaining notes are on the crystal's structure and ground state.", "In our tests on compounds of Rh, Ir, Pd, Pt or Au with oxygen or a halogen, the gap in r²SCAN was typically 30 to 50% narrower than HSE06's, which may itself be too wide."], "structure": {"cell": {"a": 8.321}, "sites": [["Ba", "8c", 0.25, 0.25, 0.25], ["Lu", "4a", 0, 0, 0], ["Au", "4b", 0.5, 0.5, 0.5], ["O", "24e", 0.2595, 0, 0]], "relaxed_in": "r²SCAN", "starting_structure": "a calculated one from the Alexandria database"}, "values": {"sites": {"Ba": {"Vzz_1e21_V_per_m2": 0.0}, "Lu": {"Vzz_1e21_V_per_m2": 0.0}, "Au": {"Vzz_1e21_V_per_m2": 0.0}, "O": {"Vzz_1e21_V_per_m2": 15.5, "asymmetry": 0.0, "Vzz_axis": "along ⟨100⟩ (along its bonds to Au and Lu)", "isotope": "17O", "quadrupole_coupling_size_MHz": 9.6, "highest_NQR_line_MHz": 2.88}}}, "ground_state": {"method": "r²SCAN", "program": "dft", "energy_above_hull_meV_per_atom": 0, "magnetic_order": "none"}, "notes_on_the_results": {"notes": ["Among the atoms of O, Vzz lies along 3 different directions.", "By Löwdin's projections, O's p orbital along the axis of Vzz holds 1.41 electrons, and the two across it 1.77 each on average. These counts move charge from anions to cations, so they compare only between sites with like neighbours, and to about 0.03 electron. In our tests such counts followed large changes of a gradient, but not always those of about 10%."]}, "run_times": {"this_property": ["r²SCAN single point with electric field gradients (10 atoms, 7×7×7 k-mesh): 9 s on 4 vCPUs (Intel Xeon).", "r²SCAN single point (10 atoms, 7×7×7 k-mesh): 10 s on 4 vCPUs (Intel Xeon).", "Together these used 76 vCPU-seconds."]}}